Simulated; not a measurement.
{"formula": "Ni2PdSb6", "space_group": "P-31m", "property": "phonon-limited electrical resistivity", "method": {"name": "Harmonic phonons and their coupling to the electrons by linear response in r²SCAN, without spin–orbit coupling, and then the Boltzmann equation, whose result our own script scales to the converged plasma energy", "program": "dft", "known_error": "In our tests it gave 0.35 to 1.6 times the measured resistivities of 37 compounds, and typically 0.85 times."}, "notes": ["The mesh of phonons stands for a supercell 13 Å wide. The electrons' smearing of 0.4 eV, with which the phonons were calculated, can hide a weak charge-density wave.", "The resistivity that is given without an axis is the inverse of the conductivity's mean over directions, the mean free path is a mean too, and the plasma energy a root mean square.", "In our tests on 20 superconductors, λ in r²SCAN was typically 1.5 times the value inferred from experiment."], "structure": {"cell": {"a": 6.706, "c": 5.111}, "sites": [["Ni", "2c", "1/3", "2/3", 0], ["Pd", "1b", 0, 0, 0.5], ["Sb", "6k", 0.363, 0, 0.2648]], "relaxed_in": "r²SCAN", "starting_structure": "a calculated one from the Alexandria database"}, "values": {"resistivity_300K_microohm_cm": 20, "resistivity_by_axis_300K_microohm_cm": {"a": 23, "c": 17}, "resistivity_rise_300K_percent_per_K": 0.35, "resistivity_77K_microohm_cm": 3.8, "resistivity_of_8nm_wire_along_best_of_three_axes_300K_microohm_cm": 35, "current_weighted_mean_free_path_300K_nm": 13, "drude_lifetime_300K_fs": 18, "electronic_thermal_conductivity_by_wiedemann_franz_300K_W_per_m_K": 36, "plasma_energy_eV": 3.7, "root_mean_square_fermi_speed_1e6_m_per_s": 0.56, "states_of_both_spins_at_fermi_level_per_eV_per_atom": 0.36, "electron_phonon_coupling_lambda": 0.24, "transport_electron_phonon_coupling": 0.25, "phonon_energy_below_which_half_of_the_transport_coupling_lies_meV": 13}, "ground_state": {"method": "r²SCAN", "program": "dft", "energy_above_hull_meV_per_atom": 20, "magnetic_order": "none"}, "notes_on_the_results": {"notes": ["In μΩ cm, the resistivity is 1207 times the transport coupling, λ_tr, over the square of the plasma energy in eV, times 0.97 for how fully 300 K excites the phonons, and times 0.93 for the rest: the current favours the states that scatter least, and the bands change within kT of the Fermi level. The rise with temperature and the value at 77 K are by Ziman's formula, which at 77 K lay 10 to 80% above the full Boltzmann equation in our tests.", "The wire is a square one along c, the best of three directions at right angles, whose walls scatter every electron diffusely.", "The mean free path isn't scaled to the converged plasma energy, and its convergence with the mesh for the Fermi surface wasn't checked. With an eighth of the points on the mesh for the Fermi surface, the resistivity comes out within 1%, and changes by up to 4% along single directions, and the wire's differs by 3%. The full mesh's density of states is within 3% of the converged one. The phonons' own mesh wasn't refined. The phonons were calculated directly at only some of the wavevectors that would double the primitive cell, so an instability there could be missed. They are only interpolated at q = (0, 0, 0.5) and q = (0.5, 0, 0.5) in the reciprocal axes of the cell that is given."]}, "run_times": {"this_property": ["r²SCAN single point, 2 runs (9 atoms): 5 s (80 k-points) and 23 s (640 k-points) on 4 vCPUs (AMD EPYC).", "r²SCAN relaxation (9 atoms, 288 k-points, 4 steps): 16 s on 16 vCPUs (AMD EPYC).", "r²SCAN DFPT electron–phonon coupling with its ground state, Boltzmann resistivity and Eliashberg equations (9 atoms, 96 k-points, 12-point q-mesh, 2,592-point fine k- and q-mesh): 36 min on 60 vCPUs (AMD EPYC).", "Together these used 37 vCPU-hours."]}}